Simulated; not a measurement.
{"film": "amorphous In–Ga–Zn oxide (In:Ga:Zn = 1:3:2)", "defect": "one H in an oxygen vacancy", "method": "Plane-wave PAW DFT in VASP 6.6.1, with the potentials In_d, Ga_d_GW, Zn, O and H, at 450 eV, in a periodic amorphous cell of about 72 metal atoms, made self-consistent at the one k-point (¼, ¼, ¼). Each run begins with a rough one in PBEsol, which in a charged cell gives a BRMIX warning, as it starts from neutral atoms. Every run is a single point at a structure that r²SCAN relaxed in our DFT code, in a cell that a learned potential had quenched. A defect's structure is a minimum from a search about one site. It needn't be the lowest there, nor its charge the stable one. The cell has one defect for about 100 O, and a uniform background cancels any charge. Its O are matched to the perfect film's by the least movement, which also names any vacant site, and a distance from the defect is from the nearest of that site and its H. r²SCAN and LAK are meta-GGAs, and HSE06 is a screened hybrid. A hyperfine coupling, as ESR or ENDOR sees it, is between the cell's one unpaired electron and a nucleus, with the atoms at rest, scalar relativity and no spin–orbit coupling. It has an isotropic (Fermi contact) part and a dipolar one, and its principal values include both. The core's polarisation is included for O, and left out for the metals. The nuclear g-factors are 5.586 for ¹H, −0.758 for ¹⁷O, 1.231 for ¹¹⁵In, 1.344 for ⁶⁹Ga and 0.350 for ⁶⁷Zn, from PySCF's table. An atom's spin is that within its own sphere, so the atoms' spins add up to less than one, and H's small sphere holds only about 37% of a neutral H atom's. The spread is the share of the atoms over which the spin lies, by the participation ratio of their spins' sizes. The pattern's standard deviation is that in field of all the ESR lines together, resolved splittings included, from the couplings of all the cell's In, Ga and H, taken as those isotopes, over all directions, at a g of 2 and in a much greater field. It isn't one line's width, and where one nucleus gives most of it, ESR may see separate lines. In, Ga and Zn count as bonded to O within 2.65, 2.35 and 2.5 Å, and to H within 2.45, 2.2 and 2.25, and H to O within 1.3.", "film's_making": "The film is modelled by 8 cubic, periodic and stoichiometric cells of 168 atoms, with no surface and no hydrogen of their own. A learned potential cooled each from a melt, at 10 K/ps from 1,900 to 700 K, at no pressure. r²SCAN relaxed the cells to zero pressure, though a cube keeps a shear stress of about 1 GPa, and aged them: it put a vacancy (neutral, and +2) or a proton at each O, or a hydride beside each metal atom, relaxed, undid that and relaxed again, and kept any form that was over 0.04 eV lower with no O–O or metal–metal bond. A wider search can still find lower ones. A sputtered or ALD film isn't made so, and its structure may differ.", "known_errors": "Such a form is almost never the stable one, and many sites have none. Of about 2,100, 99% lay over the mean of the two neighbouring charges in HSE06, and a neutral H atom by 1.7 to 3.2 eV. In eight small radicals in r²SCAN, each element's largest principal values were on average within 3% of those of PySCF with all electrons. In another, whose spin lies in a p orbital of O, r²SCAN's isotropic part there was 50% too large, and HSE06's 4%. At a Zn with spin in its d shell, the core's term that is left out can exceed the isotropic coupling. In six defects' cells in r²SCAN, four k-points moved the largest isotropic coupling by at most 3%, though in three the gap closed, so a larger cell, which wasn't tried, might not hold the electron so. LAK's and HSE06's values are at r²SCAN's structure, and would differ at their own. No second code has repeated a film.", "lab_check": "Against the largest principal values at ten nuclei, of interstitial Zn in ZnSe, H in CaF₂, muonium in MgO and the radicals ZnH, GaO and InO, HSE06's median miss was 5%, with eight within 30%, which passes our bars of 15% and three quarters. r²SCAN's was 5%, and LAK's 6%. But the only Ga and In among them, in GaO and InO, were 46 and 68% too small in HSE06, 30 and 44% in r²SCAN, and 10 and 12% in LAK. We found no measured coupling of a vacancy, or in a film.", "series": "Hyperfine couplings: single H atoms in oxygen vacancies in amorphous In–Ga–Zn oxide (In:Ga:Zn = 1:3:2)", "cell": {"name": "cell 8, site 142, from a later search", "atoms_with_no_defect": "In12 Ga36 Zn24 O96", "side_Å": 12.84, "film's_density_g/cm³": 5.48}, "charge": "0", "hydrogen_is": "H on metal", "metals_about_the_vacant_site_in_the_perfect_film": "Ga3", "atoms_within_4_Å_of_the_defect_or_described_below,_by_their_numbers_in_this_cell,_xyz_in_Å": "the vacant site: 0.05 -0.13 -0.35; H 167: 0.00 0.00 0.00; Ga 42: -0.86 0.98 0.83; O 139: 0.84 -0.37 -2.04; Ga 41: 1.93 -0.21 -0.47; Ga 16: -0.49 -1.65 -2.23; O 90: -0.32 0.84 2.57; O 76: 2.45 0.84 1.05; O 96: -2.69 0.68 0.64; O 119: -1.33 -1.79 1.81; O 91: -0.75 2.78 0.31; O 123: -2.27 -1.32 -1.74; O 143: 2.48 -1.84 0.06; Ga 12: -0.21 -1.01 3.00; O 140: -0.23 -3.20 -1.25; Ga 14: -3.13 0.21 -1.07; Ga 24: -1.09 2.77 -1.56; O 93: 3.06 0.96 -1.44; Zn 58: -0.91 -3.32 0.70; O 103: -2.48 1.67 -2.02; O 74: 1.60 -1.28 2.91; In 10: 1.89 1.19 -3.18; O 84: 0.43 2.76 -2.50; Ga 23: 2.80 0.17 2.75; Zn 66: -1.54 -0.74 -4.59; In 5: -3.51 1.56 -5.25", "electrons": "one more than O²⁻, OH⁻, H⁻ and H₂ need", "spin's_spread": {"r²SCAN": 0.041, "LAK": 0.041, "HSE06": 0.036}, "atom_with_the_most_spin_in_its_sphere": {"r²SCAN": "Ga 16", "LAK": "Ga 16", "HSE06": "Ga 16"}, "nuclei,_which_are_any_H_and_the_atoms_with_the_most_spin_or_contact_density": [{"nucleus": "¹H of atom 167", "neighbours_(and_how_many_O_each_metal_has)": "Ga at 1.55 Å (3 O), Ga at 2.00 Å (4 O); nearest O at 2.24 and 2.72 Å", "spin_in_s,_p_and_d": {"r²SCAN": "0.001 0.000 0.000", "LAK": "0.001 0.000 0.000", "HSE06": "0.001 0.000 0.000"}, "isotropic_coupling_MHz": {"r²SCAN": 5.6, "LAK": 5.0, "HSE06": 4.5}, "principal_values_MHz": {"r²SCAN": [4.0, 4.9, 7.9], "LAK": [3.4, 4.3, 7.4], "HSE06": [2.9, 3.7, 6.8]}}, {"nucleus": "⁶⁹Ga of atom 16", "neighbours": "O at 1.85, 1.86 and 1.87 Å; nearest metal Zn at 2.74 Å", "from_the_defect_Å": 2.48, "in_the_perfect_film": "O at 1.82, 1.82, 1.85 and 1.89 Å; nearest metal Ga at 3.08 Å", "moved_from_there_Å": 0.65, "spin_in_s,_p_and_d": {"r²SCAN": "0.089 0.098 0.012", "LAK": "0.091 0.097 0.010", "HSE06": "0.094 0.102 0.014"}, "isotropic_coupling_MHz": {"r²SCAN": 1724, "LAK": 1759, "HSE06": 1789}, "principal_values_MHz": {"r²SCAN": [1656, 1661, 1856], "LAK": [1687, 1691, 1899], "HSE06": [1717, 1722, 1927]}}, {"nucleus": "⁶⁷Zn of atom 66", "neighbours": "O at 1.88, 1.91 and 2.20 Å; nearest metal Ga at 2.74 Å", "from_the_defect_Å": 4.56, "in_the_perfect_film": "O at 1.88, 1.99, 2.02 and 2.24 Å; nearest metal Ga at 2.85 Å", "moved_from_there_Å": 0.66, "spin_in_s,_p_and_d": {"r²SCAN": "0.038 0.043 0.017", "LAK": "0.038 0.045 0.016", "HSE06": "0.040 0.045 0.014"}, "isotropic_coupling_MHz": {"r²SCAN": 169, "LAK": 162, "HSE06": 173}, "principal_values_MHz": {"r²SCAN": [158, 164, 186], "LAK": [150, 156, 180], "HSE06": [162, 167, 191]}}, {"nucleus": "¹⁷O of atom 123", "neighbours_(and_how_many_O_each_metal_has)": "Ga at 1.87 Å (3 O), Ga at 1.88 Å (4 O), In at 2.16 Å (5 O)", "from_the_defect_Å": 2.95, "in_the_perfect_film": "Ga at 1.82 Å (4 O), Ga at 1.88 Å (4 O), In at 2.15 Å (5 O)", "moved_from_there_Å": 0.16, "spin_in_s,_p_and_d": {"r²SCAN": "0.009 0.084 0.000", "LAK": "0.009 0.085 0.000", "HSE06": "0.010 0.082 0.000"}, "isotropic_coupling_MHz": {"r²SCAN": -82, "LAK": -85, "HSE06": -83}, "principal_values_MHz": {"r²SCAN": [-64, -65, -115], "LAK": [-69, -69, -116], "HSE06": [-66, -67, -116]}}, {"nucleus": "¹⁷O of atom 139", "neighbours_(and_how_many_O_each_metal_has)": "Ga at 1.86 Å (3 O), Ga at 1.92 Å (4 O), In at 2.19 Å (5 O); H at 2.24 Å", "from_the_defect_Å": 1.88, "in_the_perfect_film": "Ga at 1.85 Å (4 O), Zn at 2.02 Å (4 O), Zn at 2.02 Å (4 O), In at 2.41 Å (6 O)", "moved_from_there_Å": 1.23, "spin_in_s,_p_and_d": {"r²SCAN": "0.008 0.057 0.000", "LAK": "0.008 0.061 0.000", "HSE06": "0.009 0.054 0.000"}, "isotropic_coupling_MHz": {"r²SCAN": -73.7, "LAK": -76.2, "HSE06": -74.3}, "principal_values_MHz": {"r²SCAN": [-61.9, -62.7, -96.6], "LAK": [-65.0, -65.3, -98.4], "HSE06": [-62.5, -63.6, -96.9]}}, {"nucleus": "⁶⁹Ga of atom 41", "neighbours": "O at 1.81, 1.88, 1.92 and 1.92 Å; H at 2.00 Å; nearest metal Ga at 2.86 Å", "from_the_defect_Å": 1.89, "in_the_perfect_film": "O at 1.80, 1.84, 1.84 and 1.87 Å; nearest metal Ga at 2.80 Å", "moved_from_there_Å": 0.29, "spin_in_s,_p_and_d": {"r²SCAN": "0.004 0.004 0.002", "LAK": "0.004 0.004 0.002", "HSE06": "0.003 0.004 0.001"}, "isotropic_coupling_MHz": {"r²SCAN": 72.8, "LAK": 69.6, "HSE06": 63.5}, "principal_values_MHz": {"r²SCAN": [69.0, 69.4, 80.1], "LAK": [65.5, 65.9, 77.4], "HSE06": [59.9, 60.1, 70.6]}}, {"nucleus": "¹¹⁵In of atom 5", "neighbours": "O at 2.08, 2.17, 2.21, 2.23, 2.28 and 2.37 Å; nearest metal Zn at 3.11 Å", "from_the_defect_Å": 6.29, "in_the_perfect_film": "O at 2.07, 2.22, 2.24, 2.25, 2.26 and 2.32 Å; nearest metal Ga at 3.10 Å", "moved_from_there_Å": 0.06, "spin_in_s,_p_and_d": {"r²SCAN": "0.002 0.000 0.000", "LAK": "0.002 0.000 0.000", "HSE06": "0.002 0.000 0.000"}, "isotropic_coupling_MHz": {"r²SCAN": 55.9, "LAK": 42.6, "HSE06": 44.2}, "principal_values_MHz": {"r²SCAN": [55.1, 55.6, 57.1], "LAK": [41.7, 42.2, 43.9], "HSE06": [43.4, 43.9, 45.4]}}], "ESR_pattern's_standard_deviation_mT": {"whole": {"r²SCAN": 69.4, "LAK": 70.6, "HSE06": 71.8}, "without_the_nucleus_that_adds_most": {"r²SCAN": 7.4, "LAK": 6.0, "HSE06": 5.9}}, "run_times": ["r²SCAN single point with spin, and hyperfine couplings, in VASP (168 atoms): 1,802 s on 16 vCPUs (Intel Xeon).", "LAK single point with spin, and hyperfine couplings, in VASP (168 atoms): 1,776 s on 16 vCPUs (Intel Xeon).", "HSE06 single point with spin, and hyperfine couplings, in VASP (168 atoms): 3,967 s on 32 vCPUs (Intel Xeon)."]}